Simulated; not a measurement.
{"formula": "NiPdPtIn", "space_group": "F-43m", "property": "orbital make-up of the electronic states", "method": {"name": "r²SCAN, with Löwdin's projections of the states", "program": "our DFT code", "known_error": "In our tests on 61 crystals, our DFT code and VASP agreed within 0.05 eV on a centre and 1 point on a share nine times in ten, but another choice of orbitals often changes a share by 10 to 60% of itself, and typically moves a centre by 0.1 eV, or by 0.3 for an early metal's d and 0.7 for a metal's p."}, "notes": ["Our DFT code projects the states on free atoms' orbitals, made orthogonal by Löwdin's method, and our own script averages over energy, so counts and shares are approximate.", "A shell's centre is the mean energy of the middle 80% of its filled states, over all its element's atoms, and its marks are the means around their 10% and 90% points. Its count includes its share of the bonds, so a formally empty shell has one too.", "Energies are from the Fermi level, and states are counted down to −12 eV, or −17 for In 5s and In 5p. A shell may have gaps between its marks, so its centre is a mean and needn't be a level. Weight in a distant band can pull a mark far out, and the centre too.", "Densities of states are of both spins, and are converged to about 5%, except beside narrow peaks and in dips. Those at the Fermi level are averaged over about 0.1 eV, so beside a steep edge they take in its tail.", "The rest of the states lies in shells that aren't named, such as most elements' outer s, or in no orbital, as between the atoms. Most metals' empty p shells aren't projected on, so their neighbours' counts and shares take in part of that weight.", "These states are calculated without spin–orbit coupling, which would split In 5p and Pt 5d.", "The remaining notes are on the crystal's structure and ground state.", "r²SCAN can give a metal moments that are too large, or that the real one lacks, and can choose the wrong order."], "caution": "The crystal's structure or ground state is in some doubt; see the notes after the results.", "structure": {"cell": {"a": 6.242}, "sites": [["Ni", "4a", 0, 0, 0], ["Pd", "4c", 0.25, 0.25, 0.25], ["Pt", "4d", 0.75, 0.75, 0.75], ["In", "4b", 0.5, 0.5, 0.5]], "relaxed_in": "r²SCAN", "starting_structure": "a calculated one from the Alexandria database"}, "values": {"filled_shells": {"Ni 3d": {"electrons_per_atom": 8.8, "centre_eV": -1.39, "lower_mark_eV": -3.5, "upper_mark_eV": -0.4}, "Pd 4d": {"electrons_per_atom": 9.4, "centre_eV": -3.11, "lower_mark_eV": -4.9, "upper_mark_eV": -1.3}, "Pt 5d": {"electrons_per_atom": 9.1, "centre_eV": -3.37, "lower_mark_eV": -5.0, "upper_mark_eV": -1.3}, "In 5s": {"electrons_per_atom": 1.1, "centre_eV": -6.74, "lower_mark_eV": -8.7, "upper_mark_eV": -2.1}, "In 5p": {"electrons_per_atom": 2.2, "centre_eV": -4.06, "lower_mark_eV": -6.6, "upper_mark_eV": -1.0}}, "states_at_the_fermi_level_per_eV_per_atom": 0.61, "mean_states_per_eV_per_atom_in_ranges_from_the_fermi_level": {"−1.5 to 0 eV": 1.51, "−0.3 to 0 eV": 0.83, "0 to 0.3 eV": 0.59, "0 to 1.5 eV": 0.41}, "shares_at_the_fermi_level_percent": {"Ni 3d": 50, "Pt 5d": 15, "Pd 4d": 13, "In 5p": 12, "In 5s": 2, "the rest": 8}, "states_at_the_fermi_level_per_eV_per_atom_of_its_element": {"Ni 3d": 1.22, "Pd 4d": 0.31, "Pt 5d": 0.37, "In 5s": 0.04, "In 5p": 0.3}}, "ground_state": {"method": "r²SCAN", "program": "our DFT code", "energy_above_hull_meV_per_atom": 108, "magnetic_order": "antiferromagnetic"}, "notes_on_the_results": {"notes": ["Within 1.5 eV of the Fermi level the density of states, per eV and atom and averaged over about 0.1 eV, is highest (2.85) at −1.20 eV. It stays above half of that from −1.38 to −0.73 eV. Within 1.5 eV of the Fermi level it is lowest (0.28) at +1.40 eV.", "The remaining notes are on the crystal's structure and ground state.", "In its magnetic order, a distortion shifts atoms by up to 0.01 Å, which is averaged out in the structure that is given."]}, "run_times": {"this_property": ["Our DFT code, r²SCAN single point with density of states (8 atoms, 10×10×10 k-mesh, 18×18×18 k-mesh for the density of states, spin-polarised): 65 s on 16 vCPUs (AMD EPYC)."]}}